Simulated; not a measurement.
{"series": "Crystals of M(C9H20N3)(NMe2)4 (C9H20N3 is CCN=C([N-]C(C)(C)C)N(C)C; NMe2 is C[N-]C)", "what_changes": "the metal M, or the crystal's form", "about": "These values are gathered from the members' own records, and the series may have further members that aren't given here. A pair of members is compared in the methods that have both. The methods disagree on it if two put it in opposite orders, each by more than any stated margin, and it's otherwise too close to tell if one is within that margin. Signs are counted likewise. A percentage is null where the mean size is within the margin. Agreement between methods doesn't show that they're right.", "quantities": [{"quantity": "the static energy of sublimation, in kJ/mol", "methods_and_checks": ["Plane-wave PAW DFT in VASP 6.6.1, at 520 eV, without spin–orbit coupling. rev-vdW-DF2 relaxed the crystal, with its cell and in its starting symmetry unless a mode at Γ proved clearly unstable, and the free molecule. r²SCAN-D4, r²SCAN+rVV10 and, in all but the dearest crystals, PBE0-D4 are single points on those structures. The compound is taken to stay this crystal and to evaporate whole: melting, other crystal forms, the loss of a ligand and decomposition weren't calculated, so a value doesn't show that it can be sublimed. In a check against measurements, rev-vdW-DF2 met our marks for enthalpies and temperatures, but missed our mark for changes between like compounds. They're mostly halides, carbonyls, cyclopentadienyls and β-diketonates, with no amide or alkoxide. Some vibrations, single points and gases' shapes were redone after its first scores. On 69 measured crystals the enthalpy's mean error was 13% in rev-vdW-DF2, 13% in r²SCAN-D4, 19% in r²SCAN+rVV10 and 11% in PBE0-D4, with biases of +8%, +3%, +17% and +3%. Part of that is the measurements', as two of one compound differ by 13% on average, in the 39 that have several. In rev-vdW-DF2 the change between 92 like pairs was off by 14 kJ/mol (81% of its mean size), with the right sign in 40 of the 53 changes of 10 kJ/mol or more. On 29, the kelvins at which a measured pressure is reached were off by 8%, 12%, 8% and 12%, in that order of methods, and the pressures by a mean 1.0, 1.6, 1.0 and 1.7 powers of ten. For the 16 metal-organics, hypothetical packings included, log10 of the calculated pressure over the measured one averaged +1.2, +1.9, +0.1 and +2.4, and 9 M(acac)3's entropies of sublimation were 12 to 20% too high, which r²SCAN+rVV10's high enthalpies offset. Hypothetical packings were off by 24% in 25 enthalpies and 15% in 6 temperatures, in rev-vdW-DF2. The worst temperature, ZrBr4's, was off by -44%."], "members": [{"member": "Nb(C9H20N3)(NMe2)4 in P2_1/c, hypothetical, packed as its analogue in COD 4000926", "rev-vdW-DF2": 125.1, "r²SCAN-D4": 109.3, "r²SCAN+rVV10": 131.4, "PBE0-D4": 98.6}, {"member": "Ta(C9H20N3)(NMe2)4 in P2_1/c, COD 4000926", "rev-vdW-DF2": 126.0, "r²SCAN-D4": 109.7, "r²SCAN+rVV10": 132.5, "PBE0-D4": 99.0}], "agreement": {"margin": 2.0, "all methods": {"on_each_member's_sign": {"agree": 2, "disagree": 0}, "on_each_pair's_order": {"agree": 0, "disagree": 0, "too_close_to_tell": 1}}, "r²SCAN-D4 against rev-vdW-DF2": {"on_each_member's_sign": {"agree": 2, "disagree": 0}, "on_each_pair's_order": {"agree": 0, "disagree": 0, "too_close_to_tell": 1}, "mean_difference": -16.0, "mean_absolute_difference_as_percent_of_the_mean_size": 12.8, "mean_absolute_difference_in_changes_between_members_as_percent_of_their_mean_size": null}, "r²SCAN+rVV10 against rev-vdW-DF2": {"on_each_member's_sign": {"agree": 2, "disagree": 0}, "on_each_pair's_order": {"agree": 0, "disagree": 0, "too_close_to_tell": 1}, "mean_difference": 6.4, "mean_absolute_difference_as_percent_of_the_mean_size": 5.1, "mean_absolute_difference_in_changes_between_members_as_percent_of_their_mean_size": null}, "PBE0-D4 against rev-vdW-DF2": {"on_each_member's_sign": {"agree": 2, "disagree": 0}, "on_each_pair's_order": {"agree": 0, "disagree": 0, "too_close_to_tell": 1}, "mean_difference": -26.8, "mean_absolute_difference_as_percent_of_the_mean_size": 21.3, "mean_absolute_difference_in_changes_between_members_as_percent_of_their_mean_size": null}}}, {"quantity": "the temperature at which the crystal's vapour pressure is 133 Pa, in K", "methods_and_checks": ["Plane-wave PAW DFT in VASP 6.6.1, at 520 eV, without spin–orbit coupling. rev-vdW-DF2 relaxed the crystal, with its cell and in its starting symmetry unless a mode at Γ proved clearly unstable, and the free molecule. r²SCAN-D4, r²SCAN+rVV10 and, in all but the dearest crystals, PBE0-D4 are single points on those structures. The compound is taken to stay this crystal and to evaporate whole: melting, other crystal forms, the loss of a ligand and decomposition weren't calculated, so a value doesn't show that it can be sublimed. Every method shares rev-vdW-DF2's harmonic vibrations. The crystal has no thermal expansion or disorder, which overstates the entropy of sublimation and the pressure. The gas is ideal, with one conformer and any mirror image. Above its melting point the real pressure is the liquid's, which is lower. In a check against measurements, rev-vdW-DF2 met our marks for enthalpies and temperatures, but missed our mark for changes between like compounds. They're mostly halides, carbonyls, cyclopentadienyls and β-diketonates, with no amide or alkoxide. Some vibrations, single points and gases' shapes were redone after its first scores. On 69 measured crystals the enthalpy's mean error was 13% in rev-vdW-DF2, 13% in r²SCAN-D4, 19% in r²SCAN+rVV10 and 11% in PBE0-D4, with biases of +8%, +3%, +17% and +3%. Part of that is the measurements', as two of one compound differ by 13% on average, in the 39 that have several. In rev-vdW-DF2 the change between 92 like pairs was off by 14 kJ/mol (81% of its mean size), with the right sign in 40 of the 53 changes of 10 kJ/mol or more. On 29, the kelvins at which a measured pressure is reached were off by 8%, 12%, 8% and 12%, in that order of methods, and the pressures by a mean 1.0, 1.6, 1.0 and 1.7 powers of ten. For the 16 metal-organics, hypothetical packings included, log10 of the calculated pressure over the measured one averaged +1.2, +1.9, +0.1 and +2.4, and 9 M(acac)3's entropies of sublimation were 12 to 20% too high, which r²SCAN+rVV10's high enthalpies offset. Hypothetical packings were off by 24% in 25 enthalpies and 15% in 6 temperatures, in rev-vdW-DF2. The worst temperature, ZrBr4's, was off by -44%."], "members": [{"member": "Nb(C9H20N3)(NMe2)4 in P2_1/c, hypothetical, packed as its analogue in COD 4000926", "rev-vdW-DF2": 440.0, "r²SCAN-D4": 383.0, "r²SCAN+rVV10": 463.0, "PBE0-D4": 344.0}, {"member": "Ta(C9H20N3)(NMe2)4 in P2_1/c, COD 4000926", "rev-vdW-DF2": 441.0, "r²SCAN-D4": 382.0, "r²SCAN+rVV10": 464.0, "PBE0-D4": 343.0}], "agreement": {"margin": 5.0, "all methods": {"on_each_member's_sign": {"agree": 2, "disagree": 0}, "on_each_pair's_order": {"agree": 0, "disagree": 0, "too_close_to_tell": 1}}, "r²SCAN-D4 against rev-vdW-DF2": {"on_each_member's_sign": {"agree": 2, "disagree": 0}, "on_each_pair's_order": {"agree": 0, "disagree": 0, "too_close_to_tell": 1}, "mean_difference": -58.0, "mean_absolute_difference_as_percent_of_the_mean_size": 13.2, "mean_absolute_difference_in_changes_between_members_as_percent_of_their_mean_size": null}, "r²SCAN+rVV10 against rev-vdW-DF2": {"on_each_member's_sign": {"agree": 2, "disagree": 0}, "on_each_pair's_order": {"agree": 0, "disagree": 0, "too_close_to_tell": 1}, "mean_difference": 23.0, "mean_absolute_difference_as_percent_of_the_mean_size": 5.2, "mean_absolute_difference_in_changes_between_members_as_percent_of_their_mean_size": null}, "PBE0-D4 against rev-vdW-DF2": {"on_each_member's_sign": {"agree": 2, "disagree": 0}, "on_each_pair's_order": {"agree": 0, "disagree": 0, "too_close_to_tell": 1}, "mean_difference": -97.0, "mean_absolute_difference_as_percent_of_the_mean_size": 22.0, "mean_absolute_difference_in_changes_between_members_as_percent_of_their_mean_size": null}}}]}